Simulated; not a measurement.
{"formula": "Ta6MnSn2", "space_group": "P-62m", "property": "electric field gradients and quadrupole couplings", "method": {"name": "r²SCAN", "program": "dft", "known_error": "In our tests on 74 crystals, none a known magnet or with a U, 83 quadrupole couplings lay typically 10% from the measured ones, but small ones can be far off, and in four salts with nearly degenerate d orbitals Fe's Mössbauer splittings were mostly 1.6 to 3 times too large."}, "notes": ["The gradients are for atoms at rest. Vzz is the tensor's principal value of largest size. A coupling is the size of eQVzz/h, for the isotope's tabulated quadrupole moment Q (Stone, IAEA, INDC(NDS)-0833, 2021). A site's number counts its element's sites in the structure's order.", "Spin–orbit coupling is left out, which can move the gradients at and beside Ta and Sn. In our tests it moved some heavy elements' by next to nothing, and Bi's in Bi₂Se₃ by over half.", "The gradients are those of the magnetic state, whose order, uneven filling of the orbitals or slight distortion can give a site a gradient or an asymmetry that the structure's symmetry forbids. Where it makes a site's atoms differ, the largest is given. An NQR line leaves out the hyperfine field of that order, which would split it.", "The remaining notes are on the crystal's structure and ground state.", "r²SCAN puts grey tin, the reference for Sn, about 0.1 eV per atom too far below white tin, the metal (against the real difference in Mehl et al., arXiv:2010.07168). So a metal's formation energy can be about 0.1 eV too high for each Sn atom, as our fit to measured intermetallics also finds, with a wide scatter. That changes its energy above the hull only where elemental Sn is a competing phase.", "r²SCAN can give a metal moments that are too large, or that the real one lacks, and can choose the wrong order."], "caution": "Some of these results are doubtful; see the notes after them.", "structure": {"cell": {"a": 7.51, "c": 3.322}, "sites": [["Ta", "3f", 0.3849, 0, 0], ["Ta", "3g", 0.7522, 0, 0.5], ["Mn", "1a", 0, 0, 0], ["Sn", "2d", "1/3", "2/3", 0.5]], "relaxed_in": "r²SCAN", "starting_structure": "a calculated one from the Alexandria database"}, "values": {"sites": {"Ta1": {"Vzz_1e21_V_per_m2": 23.6, "asymmetry": 0.13, "isotope": "181Ta", "quadrupole_coupling_size_MHz": 1810, "highest_NQR_line_MHz": 387}, "Ta2": {"Vzz_1e21_V_per_m2": -7.99, "asymmetry": 0.11, "isotope": "181Ta", "quadrupole_coupling_size_MHz": 613, "highest_NQR_line_MHz": 131}, "Mn": {"Vzz_1e21_V_per_m2": 4.68, "asymmetry": 0.0, "Vzz_axis": "along c", "isotope": "55Mn", "quadrupole_coupling_size_MHz": 37.3, "highest_NQR_line_MHz": 11.2}, "Sn": {"Vzz_1e21_V_per_m2": 10.1, "asymmetry": 0.0}}}, "ground_state": {"method": "r²SCAN", "program": "dft", "energy_above_hull_meV_per_atom": 119, "magnetic_order": "ferromagnetic"}, "notes_on_the_results": {"notes": ["By Löwdin's projections, Mn's d orbitals hold 5.87 electrons, and dxy + dx²−y² − (dxz + dyz)/2 − dz² is 0.00, with z along the axis of Vzz. These counts move charge from anions to cations, so they compare only between sites with like neighbours, and to about 0.03 electron. A positive imbalance makes Vzz more positive, but uneven p orbitals, which aren't counted, often outweigh it.", "At Ta1, Ta2 and Sn, a coarser mesh of k-points may change the gradient by up to a quarter, or by 0.04 × 10²¹ V/m² where it is small."]}, "run_times": {"this_property": ["r²SCAN single point with electric field gradients, 2 runs (9 atoms, spin-polarised): 47 s (1,539 k-points) and 70 s (3,025 k-points) on 16 vCPUs (AMD EPYC).", "r²SCAN single point (9 atoms, 720 k-points, spin-polarised): 3.5 min on 4 vCPUs (Intel Xeon).", "Together these used 45 vCPU-minutes."]}}